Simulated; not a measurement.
{"formula": "W2MoTe6", "space_group": "P-6m2", "property": "band gap under pressure", "method": {"name": "r²SCAN+rVV10, from cells of slightly less and more volume with the shape and atoms relaxed, at 0 K", "program": "dft", "known_error": "In our tests of r²SCAN on nine mostly stiff crystals without moments, the gap's dE/d ln V was on average 1.0 eV from the measured one and its dE/dP 7 meV per GPa, though a soft crystal's error per GPa can be many times that."}, "notes": ["Its molecules, chains or layers are only weakly bound to one another, so the modulus, and any slope per GPa, is rough.", "The slopes leave out spin–orbit coupling, which can change them.", "The remaining notes are on the crystal's structure and ground state.", "Without spin–orbit coupling, a narrow gap in r²SCAN+rVV10 of a compound of Sb, Te, Hg or Tl can be too wide as well as too narrow.", "With spin–orbit coupling a gap in r²SCAN+rVV10 is usually too narrow, so it needn't be nearer the real one than the gap without."], "caution": "Some of these results are doubtful; see the notes after them.", "values": {"gap_slope_with_pressure_meV_per_GPa": null, "gap_slope_with_log_volume_eV": null, "least_direct_gap_slope_with_log_volume_eV": -1.03, "hydrostatic_bulk_modulus_GPa": 29.6}, "structure": {"cell": {"a": 3.539, "c": 22.045}, "sites": [["W", "2g", 0, 0, 0.3221], ["Mo", "1c", "1/3", "2/3", 0], ["Te", "2g", 0, 0, 0.0815], ["Te", "2h", "1/3", "2/3", 0.2404], ["Te", "2h", "1/3", "2/3", 0.4037]], "relaxed_in": "r²SCAN+rVV10", "starting_structure": "a calculated one from the Alexandria database"}, "ground_state": {"method": "r²SCAN+rVV10", "program": "dft", "energy_above_hull_meV_per_atom": 32, "band_gap_eV": 0.97, "band_gap_with_spin_orbit_eV": 0.67, "magnetic_order": "none"}, "notes_on_the_results": {"notes": ["With 2% less and more volume (steps of 0.02 in ln V), and the shape and atoms relaxed, the pressure changes by +0.66 and −0.52 GPa, which is a bulk modulus of 29.6 GPa. Each 1% of volume changes a by 0.15% and c by 0.70%.", "The r²SCAN+rVV10 gap changes by −31 meV when squeezed and by −8 meV when stretched. Those make no single slope, as the bottom of the conduction bands moves to another k-point when stretched. The squeezed side alone gives a dE/d ln V of 1.55 eV and the stretched side −0.42, and neither counts as a result.", "The least direct gap changes by +20 meV when squeezed and by −21 meV when stretched, so its dE/d ln V is −1.03 eV and its dE/dP is 34.8 meV per GPa.", "A small strain leads to a lower energy, so the structure may be unstable, and these results are for it with its symmetry kept."]}, "run_times": {"this_property": ["r²SCAN+rVV10 relaxation in a fixed cell, 7 runs (9 atoms, 242 k-points): from 14 s (1 step) to 30 s (4 steps) on 16 vCPUs (AMD EPYC), summing to 2.4 min.", "r²SCAN+rVV10 single point with band energies, 3 runs (9 atoms, bands at 27 k-points): from 21 s (49 k-points) to 28 s (162 k-points) on 4 vCPUs (AMD EPYC), summing to 71 s.", "Together these used 43 vCPU-minutes."]}}